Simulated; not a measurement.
{"title": "Diffusion of Ti through NiAl, by Ni vacancies", "series": ["Guests in NiAl, on the Ni site", "Ti in intermetallic compounds, on a host atom's site"], "method": "Plane-wave PAW DFT in our DFT code, in a neutral periodic cell of the ideal crystal, of fixed size, at 0 K, with no zero-point energy or spin–orbit coupling. The learned potential PET-OMat-S 1.0 proposed starting structures, and gives none of the values. r²SCAN relaxed them with quicker settings: a 2×2×2 k-mesh, a smearing of 0.2 eV, coarser grids, larger cores for a host's late metals, and plane waves that fade out around 390 eV. r²SCAN's energies are single points at those structures, on a 6×6×6 mesh (interpolated from a coarser one) with that cutoff at 510 eV and a search for lower electronic and magnetic states, and are extrapolated from a smearing of 0.1 eV to none. PBEsol, RPBE and optB86b-vdW gave single points on the coarse mesh, with spin only where r²SCAN has moments and with those structures stretched to each one's own lattice, and take r²SCAN's correction for the mesh.", "search": "The potential found 7 forms and tried 42 paths between them. r²SCAN then made 8 relaxations, screened the saddles that could matter by single points, and made 5 climbing-image elastic bands, from bent starts. No saddle's vibrations were calculated. The search allows one vacancy, within 5.2 Å of the guest, and at most one host atom on a wrong site, so it leaves out clusters of vacancies. This is diffusion through the perfect lattice, while in a real film grain boundaries are often much faster.", "definitions": "The migration barrier is the highest saddle of the lowest path found on which the guest can travel without end, over the defect's lowest form. The pair has to travel as a whole, so the vacancy must also get round the guest, or leave it and come back. A binding energy is positive where the two attract. The activation energies are the highest saddle over the lone guest on its site, with and without the cost of making the vacancy, and hold at low temperature while few guests are paired. But where a vacancy costs less than the binding energy, most guests on these sites are paired in equilibrium, so the one with equilibrium vacancies counts from the pair, and equals the migration barrier. Clusters aren't allowed for. A guest that prefers another sort of site has to pay that difference too. A removed host atom goes to a reservoir at either of two limits. Each is where the host meets that pure element (face-centred cubic Ni; face-centred cubic Al) or, if that comes first, where the other element's vacancies cost nothing. Each method has its own limits, which are named as in r²SCAN. These are outer bounds, which ignore antisites, the host's other compounds and any that the guest would form. A relaxation volume is by how much the defect would swell a free crystal, and directions are on the conventional cell's three axes.", "known_errors": "Against measurements, the main method's activation energies with equilibrium vacancies, taken at a pure element's chemical potential or midway between the two and not at these records' narrower limits, were 51% off on average (2.25 eV, and at worst 101% too high, for Mo in MoSi₂) for 10 cases in TiC, ZrC, NbC, NiAl, MoSi₂, TiSi₂, CoSi₂ and TiN, and 9 were too high. That misses our mark for the values. The other functionals erred alike. The cell's size and the search's limits explain a part. The rest, which wasn't tested, is probably that real samples are off stoichiometry, and diffuse by clusters of defects or along boundaries. So diffusion in a real film may be many decades faster. The barrier wasn't checked apart from the other terms. In tests, a final mesh 1.6 times as dense moved 9 barriers by 0.01 eV on average (0.4% of their size, and 0.03 eV at most), and 21 vacancies' formation energies by 0.03 eV on average (1.4% of their size, and 0.13 eV at most). Cells of twice the size moved 14 barriers by 0.09 eV on average (3.0% of their size, and 0.39 eV at most), and 12 vacancies' formation energies by 0.07 eV on average (2.3% of their size, and 0.29 eV at most). VASP in our DFT code's place moved 7 barriers by 0.01 eV on average (0.3% of their size, and 0.02 eV at most), and 4 vacancies' formation energies by 0.01 eV on average (0.3% of their size, and 0.02 eV at most). The search can miss a lower path or form. Of 53 routes that a test searched again, twice as hard and with other potentials, 4 ended with a saddle or a resting form over 0.1 eV lower, and 2 with one that much higher, by up to 23% of the barrier. Binding energies are less sure in proportion. The denser mesh moved 7 of them by 0.03 eV on average (9% of their size, and 0.06 eV at most), and the larger cells moved 10 by 0.04 eV (10%, and 0.14 eV at most).", "doubts": ["Some of these results are doubtful; see the notes after them."], "host": {"name": "NiAl", "structure": "CsCl type", "space_group": "Pm-3m (221)", "r²SCAN lattice constants, Å": [2.864, 2.864, 2.864], "r²SCAN bulk modulus, GPa": 176, "supercell": "108 sites, at least 12.15 Å from their images", "formation energy, eV per atom": {"r²SCAN": -0.67, "PBEsol": -0.67, "RPBE": -0.64, "optB86b-vdW": -0.66}, "r²SCAN mean Bader charges, e": {"Ni": -1.94, "Al": 1.94}, "r²SCAN chemical potentials, in eV from the pure elements'": {"Ni-rich": {"Ni": 0.0, "Al": -1.34}, "Al-rich (where Ni vacancies cost nothing)": {"Ni": -1.06, "Al": -0.29}}}, "values": {"migration barrier, eV": {"r²SCAN": 2.89, "PBEsol": 2.71, "RPBE": 2.47, "optB86b-vdW": 2.55}, "vacancy's formation energy, eV": {"against pure Ni": {"r²SCAN": 1.06, "PBEsol": 1.12, "RPBE": 1.04, "optB86b-vdW": 1.06}, "Ni-rich": {"r²SCAN": 1.06, "PBEsol": 1.12, "RPBE": 1.04, "optB86b-vdW": 1.06}, "Al-rich (where Ni vacancies cost nothing)": {"r²SCAN": 0.0, "PBEsol": 0.0, "RPBE": 0.0, "optB86b-vdW": 0.0}}, "activation energy with equilibrium vacancies, eV": {"Ni-rich": {"r²SCAN": 3.78, "PBEsol": 3.65, "RPBE": 3.35, "optB86b-vdW": 3.45}, "Al-rich (where Ni vacancies cost nothing)": {"r²SCAN": 2.89, "PBEsol": 2.71, "RPBE": 2.47, "optB86b-vdW": 2.55}}, "binding energy of the lowest pair, eV": {"r²SCAN": 0.16, "PBEsol": 0.18, "RPBE": 0.16, "optB86b-vdW": 0.17}, "activation energy at a fixed concentration of vacancies, eV": {"r²SCAN": 2.72, "PBEsol": 2.54, "RPBE": 2.3, "optB86b-vdW": 2.38}, "r²SCAN binding energy of a pair 4.96 Å apart, partly with the quicker settings, eV": 0.03, "the path's highest hop that moves the guest": {"in which": "an atom of Al moves 2.38 Å and the guest moves 2.35 Å", "its top over the lowest pair, eV": {"r²SCAN": 1.52, "PBEsol": 1.42, "RPBE": 1.33, "optB86b-vdW": 1.41}}, "directions": "That barrier is for travel in all three dimensions.", "agreement": "r²SCAN, PBEsol, RPBE and optB86b-vdW put the migration barrier from 2.47 to 2.89 eV, a spread of 15% of r²SCAN's value."}, "rates": {"about": "Each is log₁₀ of a rate in s⁻¹, as ν exp(−E/kT) with that functional's energy. ν is 5.3 THz, the frequency in a sine-shaped well of the limiting hop's r²SCAN height, length and mass. That leaves out the entropy and the number of equivalent hops, which can add two or more decades, and an error of 0.1 eV is 0.75 decades at 400 °C.", "one pair's passages over the highest saddle": {"100 °C": {"r²SCAN": -26.3, "PBEsol": -23.9, "RPBE": -20.6, "optB86b-vdW": -21.8}, "400 °C": {"r²SCAN": -8.9, "PBEsol": -7.6, "RPBE": -5.7, "optB86b-vdW": -6.4}, "800 °C": {"r²SCAN": -0.8, "PBEsol": -0.0, "RPBE": 1.1, "optB86b-vdW": 0.7}}}, "the lowest form, in r²SCAN": {"form": "The guest is on a site of Ni, 0.03 Å from its centre. Empty site: Ni (4.0 Å from the guest).", "guest's nearest atoms' distances, Å": {"Al": [2.59, 2.59, 2.6, 2.6, 2.6, 2.6, 2.61, 2.61], "Ni": [2.82, 2.83, 2.83, 2.83, 2.86, 2.87]}, "guest's Bader charge, e": 0.84, "guest's Bader volume, Å³": 11.0, "guest's moment, μB": 0.96, "relaxation volume, Å³": 6.5, "atoms around the guest (x y z from it, Å)": "Al 1.53 1.44 1.52; Al 1.53 -1.44 1.52; Al -1.53 1.50 1.46; Al -1.53 -1.50 1.46; Al 1.47 -1.50 -1.52; Al 1.47 1.50 -1.52; Al -1.52 -1.49 -1.52; Al -1.52 1.49 -1.52; Ni -0.06 0.00 2.82; Ni -0.01 2.83 -0.01; Ni -0.01 -2.83 -0.01; Ni 2.83 0.00 -0.07; Ni -0.02 0.00 -2.86; Ni -2.87 0.00 -0.03"}, "the highest saddle, in r²SCAN": {"on a hop in which": "an atom of Ni moves 2.94 Å", "that atom's nearest atoms' distances, Å": {"Al": [2.13, 2.25, 2.26, 2.34]}, "guest's nearest atoms' distances, Å": {"Al": [2.58, 2.58, 2.6, 2.61, 2.61, 2.61, 2.62, 2.62], "Ni": [2.81, 2.81, 2.82, 2.82, 2.84, 2.87]}, "guest's moment, μB": 0.89, "relaxation volume, Å³": 12.9, "atoms around the guest (x y z from it, Å)": "Al 1.40 1.54 1.53; Al 1.58 -1.45 -1.44; Al -1.55 -1.48 -1.48; Al -1.50 1.51 1.51; Al -1.53 -1.53 1.47; Al -1.53 1.48 -1.52; Al 1.52 1.50 -1.52; Al 1.53 -1.53 1.49; Ni 0.00 -0.10 2.81; Ni 0.01 0.00 -2.81; Ni 0.01 -2.82 0.00; Ni -0.01 2.82 -0.10; Ni 2.84 0.04 0.03; Ni -2.87 0.03 0.03"}, "path": {"about": "Energies here are r²SCAN's with the quicker settings, over form A, which is the lowest with the final ones. These hops can be repeated without end, and each round advances the guest by 2.03 Å along [1 -1 0] on average.", "forms": {"A": {"energy, eV": 0.0, "form": "The guest is on a site of Ni, 0.03 Å from its centre. Empty site: Ni (4.0 Å from the guest)."}, "B": {"energy, eV": 0.14, "form": "The guest is on a site of Ni, 0.05 Å from its centre. Empty site: Ni (4.9 Å from the guest)."}, "C": {"energy, eV": 0.33, "form": "The guest is on a site of Al, 0.12 Å from its centre. Empty or shared site: Ni (2.4 Å from the guest). An atom of Al (2.6 Å from the guest) stands on a site of Ni."}}, "hops": [{"from": "A", "to": "B", "in which": "an atom of Ni moves 2.94 Å", "top, eV": 2.93}, {"from": "B", "to": "A", "in which": "an atom of Ni moves 2.94 Å", "top, eV": 2.93}, {"from": "A", "to": "C", "in which": "an atom of Al moves 2.38 Å and the guest moves 2.35 Å", "top, eV": 1.55}, {"from": "C", "to": "C", "in which": "an atom of Al moves 2.39 Å and an atom of Al moves 2.39 Å", "top, eV": 1.69}, {"from": "C", "to": "A", "in which": "an atom of Al moves 2.38 Å and the guest moves 2.35 Å", "top, eV": 1.55}]}, "notes_on_the_results": {"doubts": ["A host atom's hop limits the path, and atoms can take wrong sites well under its top. Cycles with two host atoms on wrong sites weren't tried, so the barrier is an upper bound."]}, "run_times": ["r²SCAN relaxation of the perfect supercell, in our DFT code (108 atoms): 32 s on 16 vCPUs (AMD EPYC).", "r²SCAN single points at the full cutoff, on the fine mesh with a search for lower electronic states, and on the coarse mesh, in our DFT code, 7 runs (107 to 108 atoms): 478 to 1,197 s each on 16 vCPUs (AMD EPYC, Intel Xeon).", "single points in PBEsol, RPBE, optB86b-vdW, in our DFT code, 4 runs (107 to 108 atoms): 82 to 7,808 s each on 8 vCPUs (AMD EPYC).", "relaxations of a reference crystal or molecule in each functional, in our DFT code, 8 runs (1 to 4 atoms): 4 to 18 s each on 8 vCPUs (AMD EPYC).", "a search for forms and paths with the learned potential PET-OMat-S 1.0, which only proposes structures (107 atoms): 314 s on 8 vCPUs (AMD EPYC).", "a stretch of the search for the lowest path, which is many r²SCAN relaxations and elastic bands, in our DFT code, 2 runs (107 atoms): 542 to 2,751 s each on 16 vCPUs (AMD EPYC).", "a search for single sites' forms with the learned potential PET-OMat-S 1.0, which only proposes structures, 2 runs (107 to 108 atoms): 47 to 409 s each on 4 vCPUs (AMD EPYC).", "r²SCAN relaxations of one site, in our DFT code, 2 runs (107 to 108 atoms): 25 to 173 s each on 8 vCPUs (AMD EPYC)."]}